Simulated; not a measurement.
{"formula": "Ba2NiGe", "space_group": "R3m", "property": "electric field gradients and quadrupole couplings", "method": {"name": "r²SCAN+rVV10", "program": "our DFT code", "known_error": "In our tests on 74 crystals, 83 quadrupole couplings of various elements lay typically 10% from the measured ones, and within 25% four times in five, though small ones can be far off."}, "notes": ["The gradients are for atoms at rest. Vzz is the tensor's principal value of largest size. A coupling is the size of eQVzz/h, for the isotope's tabulated quadrupole moment Q (Stone, IAEA, INDC(NDS)-0833, 2021). A site's number counts its element's sites in the structure's order.", "The gradient at Ni is less sure than the known error says. In our repeats of gradients over 0.3 × 10²¹ V/m² that passed our other checks, our DFT code's and VASP's sizes differed by over a quarter at 17 of 48 sites of Ni and 12 of 44 of Ir, against 4% of all others."], "caution": "Some of these results are doubtful; see the notes after them.", "structure": {"cell": {"a": 4.296, "c": 26.504}, "sites": [["Ba", "3a", 0, 0, 0], ["Ba", "3a", 0, 0, 0.1609], ["Ni", "3a", 0, 0, 0.4137], ["Ge", "3a", 0, 0, 0.7472]], "relaxed_in": "r²SCAN+rVV10", "starting_structure": "a calculated one from the Alexandria database"}, "values": {"sites": {"Ba1": {"Vzz_1e21_V_per_m2": -6.7, "asymmetry": 0.0, "Vzz_axis": "along c", "isotope": "137Ba", "quadrupole_coupling_size_MHz": 38.2, "highest_NQR_line_MHz": 19.1}, "Ba2": {"Vzz_1e21_V_per_m2": -6.71, "asymmetry": 0.0, "Vzz_axis": "along c", "isotope": "137Ba", "quadrupole_coupling_size_MHz": 38.3, "highest_NQR_line_MHz": 19.1}, "Ni": {"Vzz_1e21_V_per_m2": 3.59, "asymmetry": 0.0, "isotope": "61Ni", "quadrupole_coupling_size_MHz": 14.0, "highest_NQR_line_MHz": 7.02}, "Ge": {"Vzz_1e21_V_per_m2": -1.39, "asymmetry": 0.0, "isotope": "73Ge", "quadrupole_coupling_size_MHz": 6.59, "highest_NQR_line_MHz": 1.1}}}, "ground_state": {"method": "r²SCAN+rVV10", "program": "our DFT code", "energy_above_hull_meV_per_atom": 108, "magnetic_order": "none"}, "notes_on_the_results": {"notes": ["At Ni and Ge, a coarser mesh of k-points may change the gradient by up to a quarter, or by 0.04 × 10²¹ V/m² where it is small."]}, "run_times": {"this_property": ["Our DFT code, r²SCAN+rVV10 single point with electric field gradients, 2 runs (4 atoms): 22 s (3,200 k-points) and 49 s (8,788 k-points) on 16 vCPUs (AMD EPYC)."]}}